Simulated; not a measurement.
{"formula": "Cs2PdBr2F2", "space_group": "Pmm2", "property": "refractive index and optical absorption", "method": {"name": "r²SCAN+rVV10 by independent particles, moved to HSE06's gap, without excitons, local fields, phonons or spin–orbit coupling", "program": "dft", "known_error": "In our tests on 54 crystals with direct gaps over 1.2 eV, it missed the refractive index measured below the gap by 3% on average, while Abbe numbers were about a quarter too high, and absorption near the edge was often only half the measured."}, "notes": ["If this gap lies between the filled and the empty d levels of Pd, excitations within that shell can absorb light far below it.", "The onsets share the error of HSE06's gap. We have no test on such crystals, and in our tests on nine compounds of Pd, Pt or Ir without moments, none an oxide, fluoride or chloride, HSE06 missed the measured gap by 0.3 eV on average, either way.", "Coordinates of k are in the reciprocal axes of the conventional cell.", "The remaining notes are on the crystal's structure and ground state.", "In our tests on compounds of Rh, Ir, Pd, Pt or Au with oxygen or a halogen, the gap in r²SCAN+rVV10 was typically 30 to 50% narrower than HSE06's, which may itself be too wide."], "caution": "Some of these results are doubtful; see the notes after them.", "values": {"refractive_index_at_long_wavelengths": 1.72, "electronic_permittivity": 2.97, "refractive_index_at_589_nm": 1.76, "refractive_index_at_589_nm_by_polarisation": {"along a": 1.64, "along b": 1.85, "along c": 1.79}, "birefringence_at_long_wavelengths": 0.17, "birefringence_at_589_nm": 0.205, "abbe_number": 24, "onset_of_direct_absorption_at_1_per_μm_eV": 3.33, "onset_above_band_gap_eV": 0.36, "onset_of_direct_absorption_at_10_per_μm_eV": 4.36, "direct_absorption_at_589_nm_per_μm": 0, "efficiency_of_an_ideal_solar_cell_0.5_μm_thick_by_direct_absorption_percent": 1.8}, "structure": {"cell": {"a": 4.197, "b": 7.092, "c": 7.103}, "sites": [["Cs", "1a", 0, 0, 0], ["Cs", "1b", 0, 0.5, 0.3291], ["Pd", "1c", 0.5, 0, 0.4332], ["Br", "2h", 0.5, 0.2453, 0.6653], ["F", "2h", 0.5, 0.2, 0.2284]], "relaxed_in": "r²SCAN+rVV10", "starting_structure": "a calculated one from the Open Quantum Materials Database"}, "ground_state": {"method": "r²SCAN+rVV10", "program": "dft", "energy_above_hull_meV_per_atom": 22, "magnetic_order": "none"}, "notes_on_the_results": {"notes": ["Every transition is moved up by 1.33 eV, which makes the least direct gap 3.08 eV, as in HSE06. The band gap in HSE06 is 2.98 eV, and without phonons nothing is absorbed between the two.", "The transition across r²SCAN+rVV10's least direct gap, at the zone-boundary point k = (0, 0.5, 0.5), is forbidden or nearly so: its Kane energy 2|p|²/m is under 0.01 eV. The first transition at that point whose mean Kane energy is 1 eV or more lies 2.61 eV higher.", "Some polarisation reaches 1 per μm at 3.27 eV, but from 4.71 to 4.88 eV none does, and only at 5.66 eV do they all. By axis, it is first reached at 5.66 eV along a, 3.27 eV along b and 3.72 eV along c. In between, the strongest absorption falls back to 0.15 per μm, at 4.76 eV.", "Up to 10 eV, the mean ε₂, smoothed by 0.1 eV, has peaks of 0.24 at 3.5 eV, 1.2 at 4.4 eV, 4.2 at 5.8 eV and 3.1 at 6.6 eV.", "Sunlight (AM1.5G) offers 2.0 mA/cm² above the band gap of 2.98 eV, of which a film 500 nm thick on a mirror, with no reflection at its front, absorbs 0.7 by direct transitions. With only the radiative loss of a perfect absorber with that gap, a film's efficiency would be 1.8%.", "Spin–orbit coupling, which is left out, narrows the band gap by 0.07 eV, and may move the onsets by as much.", "A weaker band lies below the main absorption, and the onset at 1 per μm may be either's."]}, "run_times": {"this_property": ["HSE06 single point with band energies (7 atoms, 54 k-points, bands at 8 k-points): 15 s on 16 vCPUs (Intel Xeon).", "r²SCAN+rVV10 single point with independent-particle optics (7 atoms, 72 k-points, 36-point k-mesh for the optics, 75 bands, k·p interpolation between the k-points): 40 s on 4 vCPUs (Intel Xeon).", "r²SCAN+rVV10 single point with independent-particle optics (7 atoms, 72 k-points, 1 k-point for the optics, 19 empty bands): 27 s on 4 vCPUs (Intel Xeon).", "Together these used 8.5 vCPU-minutes."]}}